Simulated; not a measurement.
{"formula": "La3Ir2Pt2Ge4", "space_group": "Immm", "property": "electric field gradients and quadrupole couplings", "method": {"name": "r²SCAN", "program": "dft", "known_error": "These runs use's own PAW data, which differ from the ground state's."}, "notes": ["The gradients are for atoms at rest. Vzz is the tensor's principal value of largest size. A coupling is the size of eQVzz/h, for the isotope's tabulated quadrupole moment Q (Stone, IAEA, INDC(NDS)-0833, 2021). A site's number counts its element's sites in the structure's order.", "Spin–orbit coupling is left out, which can move the gradients at and beside Ir and Pt. In our tests it moved some heavy elements' by next to nothing, and Bi's in Bi₂Se₃ by over half.", "We haven't compared a gradient at Pt with measurement, so the known error doesn't cover it."], "caution": "Some of these results are doubtful; see the notes after them.", "values": {"sites": {"La1": {"Vzz_1e21_V_per_m2": -1.56, "asymmetry": 0.06, "isotope": "139La", "quadrupole_coupling_size_MHz": 7.75, "highest_NQR_line_MHz": 1.66}, "La2": {"Vzz_1e21_V_per_m2": 3.8, "asymmetry": 0.45, "isotope": "139La", "quadrupole_coupling_size_MHz": 18.9, "highest_NQR_line_MHz": 3.97}, "Ir": {"Vzz_1e21_V_per_m2": -2.69, "asymmetry": 0.97, "isotope": "191Ir", "quadrupole_coupling_size_MHz": 53.1, "highest_NQR_line_MHz": 30.4}, "Pt": {"Vzz_1e21_V_per_m2": 44.0, "asymmetry": 0.28}, "Ge1": {"Vzz_1e21_V_per_m2": 6.93, "asymmetry": 0.32, "isotope": "73Ge", "quadrupole_coupling_size_MHz": 32.9, "highest_NQR_line_MHz": 5.43}, "Ge2": {"Vzz_1e21_V_per_m2": -2.94, "asymmetry": 0.79, "isotope": "73Ge", "quadrupole_coupling_size_MHz": 13.9, "highest_NQR_line_MHz": 2.2}}}, "structure": {"cell": {"a": 4.194, "b": 4.314, "c": 25.332}, "sites": [["La", "2a", 0, 0, 0], ["La", "4j", 0.5, 0, 0.3532], ["Ir", "4i", 0, 0, 0.2498], ["Pt", "4j", 0.5, 0, 0.0992], ["Ge", "4i", 0, 0, 0.4503], ["Ge", "4j", 0.5, 0, 0.1981]], "relaxed_in": "r²SCAN", "starting_structure": "a calculated one from the Open Quantum Materials Database"}, "ground_state": {"method": "r²SCAN", "program": "dft", "energy_above_hull_meV_per_atom": 0, "magnetic_order": "none"}, "notes_on_the_results": {"notes": ["By Löwdin's projections in the DFT code, Ir's d orbitals hold 8.07 electrons, and dxy + dx²−y² − (dxz + dyz)/2 − dz² is +0.09, with z along the axis of Vzz. These counts move charge from anions to cations, so they compare only between sites with like neighbours, and to about 0.03 electron. A positive imbalance makes Vzz more positive, but uneven p orbitals, which aren't counted, often outweigh it.", "The gradient at Pt is what is left of large parts that cancel.", "The gradient at Ir is less sure than the known error says.", "At La1, La2, Pt, Ge1 and Ge2, a coarser mesh of k-points may change the gradient by up to a quarter, or by 0.04 × 10²¹ V/m² where it is small.", "Where the asymmetry is near 1, Vzz's sign and axis say little."]}, "run_times": {"this_property": ["r²SCAN single point with electric field gradients (11 atoms, 880 k-points): 2.7 min on 4 vCPUs (Intel Xeon).", "r²SCAN single point with electric field gradients on a coarser k-mesh as a check (11 atoms, 400 k-points): 84 s on 4 vCPUs (Intel Xeon).", "r²SCAN single point (11 atoms, 400 k-points): 54 s on 4 vCPUs (AMD EPYC).", "Together these used 20 vCPU-minutes."]}}